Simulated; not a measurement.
{"material": "amorphous SiO₂/largely crystalline HfO₂ with an oxide layer of 50% Ce and 50% Zr", "family": "dipole layers between amorphous silica and largely crystalline hafnia", "design": {"dopant": "Ce", "codopant": "Zr", "share": 50}, "added_cations_1e14_per_cm2": {"Ce": 3.63, "Zr": 3.63}, "method": "Learned potentials made this structure. NEP89 quenched the two films, and PET-MAD relaxed them, and then, with every mass set to 25 u, melted the middle of the stack at 5000 K, held it at 3200 K for 4.5 ps, cooled it to 1400 K in 9 ps and then to 100 K, and relaxed it. r²SCAN at 500 eV (PAW, Γ point, dipole correction) then relaxed it for up to 12 steps, towards 0.12 eV/Å. Atoms tagged 0 stayed where the potentials put them, and those tagged 2 moved as one body. The undoped stacks' and crystalline oxides' values were calculated beforehand in the DFT code, with the same PAW files. A threshold shift is the vacuum step of a blank, which is the same stack with a layer of HfO₂, less this stack's.", "check_against_measurements": "This method missed its check: for six elements, differences between mean shifts were 0.32 V off, where 0.25 was allowed and predicting no change gives 0.44. That supports a large change's direction, and not its size. The other quantities are unchecked. No measured shift was compared for Ce. No measured shift was compared for Zr.", "limits": "There is no silicon channel, gate metal or fixed charge, and the layer was put at the interface by hand. The potentials have no explicit long-range electrostatics. PET-MAD's energies favour large dipoles more than r²SCAN's do, so it probably exaggerates differences between layers. The slab's free faces can set its gap. The melt's height is fixed by an assumed volume for each oxide, which the added thickness mostly repeats.", "note": "This is one small glass. Its step scatters from glass to glass by 0.6 to 1.2 V, depending on the layer, so only the mean of many is a prediction. A state's shares are as the DFT code divides it among the atoms, and another division would give other shares.", "zero_of_the_shifts": "The blank only adds HfO₂ to HfO₂, which should shift nothing, yet its vacuum step lies 0.26 ± 0.05 V from that of the stack with no layer, for an unknown cause. So the zero of these shifts is unsure by about that much, and those from the blank were mostly more negative than the measured ones.", "threshold_shift_of_all_cells_V": {"mean": -0.404, "standard_error": 0.06, "cells": 124, "mean_from_the_stack_with_no_layer": -0.144}, "r2SCAN": {"vacuum_step_hafnia_less_silica_eV": -0.971, "slab_gap_eV": 0.806, "highest_filled_state_shares": {"O": 0.94, "Si": 0.0, "Hf": 0.05, "Ce": 0.0, "Zr": 0.0}, "lowest_empty_state_shares": {"O": 0.04, "Si": 0.0, "Hf": 0.0, "Ce": 0.96, "Zr": 0.0}, "threshold_shift_V": -0.004, "largest_force_left_eV_per_angstrom": 0.088, "dopants": {"Ce": {"effective_coordination_number": 4.19, "oxygen_bond_angstrom": 2.195, "share_of_its_oxygens_on_Si": 0.55, "share_of_its_oxygens_on_Hf": 0.55}, "Zr": {"effective_coordination_number": 4.97, "oxygen_bond_angstrom": 2.047, "share_of_its_oxygens_on_Si": 0.4, "share_of_its_oxygens_on_Hf": 0.6}}, "Si_O_Si_bridges": 40, "oxygens_on_one_Si": 17, "O_O_bonds": 0}, "structure_from_the_learned_potentials": {"cell_angstrom": [10.5, 10.5, 29.0], "elements": "O O O O O O Si O Si Si Si O O O O O Si Si Si O O O O O O Si Si Si O O O Si O O O O Si O O O O Si O O O O Si Si O O Si Si O O Si O O O O O Si Si Si Si O O O Si O O O Si O O Hf O O Hf O Hf O O O Hf O Hf O O O O Hf O Hf Hf Hf Hf O O O O O O Hf O O O Hf O Hf O O O O Hf O O Hf Hf O O O Hf O O Hf O Hf O O O Hf Hf O O O Hf Hf O O O O Hf O O O O Ce O O Ce O Zr Zr O O Zr O O Ce O Zr O O O O Ce O O", "tags": "101110011011010001010010011000100001011110010000100011110011111001010101211122122221221112212111211211222111121122221212211221122111221221112221111111111111111111111111", "positions_angstrom": [[8.111, 2.634, 9.747], [5.072, 6.774, 6.326], [4.663, 6.742, 9.929], [5.294, 8.476, 13.623], [9.982, 10.38, 12.232], [7.881, 7.636, 5.989], [1.552, 8.604, 6.331], [6.194, 8.603, 10.691], [3.868, 5.294, 9.684], [4.148, 9.952, 6.164], [3.516, 0.896, 11.685], [0.984, 6.02, 12.517], [2.979, 3.093, 6.233], [3.439, 2.533, 11.824], [3.766, 5.393, 8.056], [9.77, 1.144, 8.421], [4.413, 2.364, 6.465], [4.739, 9.874, 14.178], [8.202, 1.289, 8.824], [2.592, 4.909, 10.554], [1.189, 4.68, 7.815], [5.832, 3.13, 6.157], [1.146, 8.416, 11.782], [2.469, 7.542, 7.196], [9.342, 5.638, 5.268], [0.43, 7.042, 11.358], [10.294, 8.695, 15.554], [9.357, 4.074, 5.714], [6.7, 7.83, 8.18], [0.802, 9.751, 7.195], [0.79, 6.714, 9.828], [0.252, 5.694, 8.676], [4.373, 0.968, 5.616], [9.897, 6.681, 7.676], [2.63, 5.498, 5.733], [7.281, 6.278, 10.11], [3.447, 0.871, 8.618], [5.971, 2.736, 12.138], [0.634, 9.969, 9.85], [4.981, 4.148, 10.147], [9.273, 7.14, 11.566], [7.42, 2.819, 6.437], [1.883, 1.278, 8.435], [4.403, 4.763, 12.737], [0.444, 3.66, 5.627], [4.423, 2.023, 8.053], [1.805, 4.212, 6.358], [0.62, 0.262, 8.434], [4.506, 0.37, 12.854], [3.784, 10.035, 7.756], [9.432, 7.019, 6.136], [6.34, 7.835, 6.603], [3.495, 9.626, 15.17], [9.728, 4.731, 9.441], [6.144, 7.357, 9.661], [8.498, 4.519, 11.647], [8.34, 2.939, 5.028], [7.462, 1.465, 7.37], [5.882, 0.215, 14.994], [3.875, 0.552, 10.159], [4.733, 3.618, 11.647], [7.98, 6.035, 11.548], [1.527, 6.443, 14.07], [3.541, 6.37, 6.781], [8.438, 3.956, 7.113], [7.796, 0.039, 9.731], [2.795, 9.296, 5.459], [9.172, 3.622, 10.451], [5.598, 9.187, 6.039], [2.017, 0.404, 11.979], [0.24, 7.899, 5.592], [0.821, 9.962, 11.454], [7.848, 3.14, 21.953], [1.329, 4.938, 14.69], [10.042, 2.714, 18.873], [3.594, 9.719, 17.914], [7.848, 10.141, 21.954], [4.01, 1.386, 22.45], [6.026, 2.991, 15.485], [1.344, 6.635, 23.546], [7.892, 1.388, 23.911], [10.376, 6.637, 22.152], [10.375, 3.137, 22.154], [7.19, 3.296, 19.898], [2.639, 4.886, 23.922], [1.345, 3.135, 23.546], [4.328, 6.954, 18.388], [6.481, 1.355, 20.246], [3.745, 1.289, 20.268], [7.892, 4.888, 23.909], [6.599, 3.135, 23.54], [3.747, 8.5, 20.386], [9.262, 4.886, 22.438], [3.168, 3.154, 19.732], [4.882, 4.098, 16.734], [7.806, 10.375, 19.783], [0.198, 1.386, 23.966], [8.377, 5.144, 15.341], [0.612, 2.248, 13.866], [5.452, 1.385, 23.972], [0.811, 1.188, 18.037], [7.685, 0.414, 13.037], [1.345, 10.135, 23.546], [0.198, 4.887, 23.968], [2.598, 6.639, 21.964], [6.963, 6.445, 12.713], [7.495, 6.422, 16.479], [9.131, 4.153, 20.054], [9.522, 0.849, 14.142], [10.374, 10.135, 22.155], [8.362, 1.197, 15.886], [8.768, 9.732, 18.058], [5.123, 10.136, 22.159], [6.598, 6.635, 23.539], [2.639, 1.389, 23.923], [5.451, 8.385, 23.971], [4.739, 10.158, 19.499], [9.262, 1.386, 22.438], [6.414, 5.104, 20.163], [2.597, 3.14, 21.963], [7.849, 6.64, 21.953], [7.108, 6.953, 20.069], [8.093, 2.591, 18.194], [2.64, 8.388, 23.92], [4.011, 8.385, 22.449], [8.943, 8.368, 20.292], [9.884, 7.987, 18.408], [5.452, 4.886, 23.971], [7.891, 8.387, 23.908], [6.36, 8.184, 16.445], [2.856, 6.823, 19.823], [8.141, 3.354, 16.177], [0.197, 8.384, 23.968], [5.123, 3.136, 22.159], [3.589, 4.987, 20.364], [6.599, 10.134, 23.54], [9.262, 8.386, 22.438], [9.323, 7.522, 16.458], [9.266, 1.31, 20.249], [1.067, 7.115, 19.119], [5.123, 6.635, 22.157], [4.01, 4.885, 22.45], [2.597, 10.142, 21.964], [4.719, 3.242, 18.504], [10.11, 3.509, 16.896], [0.562, 7.618, 14.564], [2.002, 0.319, 16.688], [10.425, 2.855, 11.133], [1.507, 3.643, 18.762], [7.86, 9.458, 11.562], [2.95, 2.603, 16.264], [7.364, 10.022, 16.514], [5.097, 6.453, 13.566], [8.865, 9.366, 14.941], [0.734, 8.836, 16.987], [6.58, 1.937, 13.827], [3.087, 6.858, 14.171], [3.158, 5.258, 16.788], [4.082, 7.729, 16.563], [5.467, 5.952, 15.461], [1.621, 3.987, 16.531], [6.312, 8.8, 20.018], [6.759, 4.682, 17.329], [6.283, 0.013, 18.137], [8.38, 2.719, 14.068], [1.339, 3.553, 12.525], [0.546, 10.262, 15.047], [8.185, 6.703, 18.441]]}, "structure_after_r2SCAN": {"cell_angstrom": [10.5, 10.5, 29.0], "elements": "O O O O O O Si O Si Si Si O O O O O Si Si Si O O O O O O Si Si Si O O O Si O O O O Si O O O O Si O O O O Si Si O O Si Si O O Si O O O O O Si Si Si Si O O O Si O O O Si O O Hf O O Hf O Hf O O O Hf O Hf O O O O Hf O Hf Hf Hf Hf O O O O O O Hf O O O Hf O Hf O O O O Hf O O Hf Hf O O O Hf O O Hf O Hf O O O Hf Hf O O O Hf Hf O O O O Hf O O O O Ce O O Ce O Zr Zr O O Zr O O Ce O Zr O O O O Ce O O", "tags": "101110011011010001010010011000100001011110010000100011110011111001010101211122122221221112212111211211222111121122221212211221122111221221112221111111111111111111111111", "positions_angstrom": [[8.134, 2.647, 9.739], [5.072, 6.774, 6.326], [4.734, 6.69, 9.951], [5.577, 8.575, 13.587], [10.066, 10.36, 12.19], [7.881, 7.636, 5.989], [1.552, 8.604, 6.331], [6.201, 8.623, 10.683], [3.945, 5.255, 9.67], [4.148, 9.952, 6.164], [3.58, 0.933, 11.653], [1.146, 6.096, 12.449], [2.979, 3.093, 6.233], [3.592, 2.568, 11.825], [3.766, 5.393, 8.056], [9.77, 1.144, 8.421], [4.413, 2.364, 6.465], [4.934, 9.953, 14.106], [8.202, 1.289, 8.824], [2.68, 4.841, 10.568], [1.189, 4.68, 7.815], [5.832, 3.13, 6.157], [1.328, 8.459, 11.704], [2.469, 7.542, 7.196], [9.342, 5.638, 5.268], [0.585, 7.099, 11.289], [10.568, 8.843, 15.453], [9.357, 4.074, 5.714], [6.7, 7.83, 8.18], [0.802, 9.751, 7.195], [0.92, 6.693, 9.772], [0.252, 5.694, 8.676], [4.373, 0.968, 5.616], [9.897, 6.681, 7.676], [2.63, 5.498, 5.733], [7.374, 6.341, 10.102], [3.447, 0.871, 8.618], [6.148, 2.661, 12.038], [0.654, 9.942, 9.818], [5.06, 4.1, 10.072], [9.441, 7.179, 11.478], [7.42, 2.819, 6.437], [1.883, 1.278, 8.435], [4.733, 4.796, 12.654], [0.444, 3.66, 5.627], [4.423, 2.023, 8.053], [1.805, 4.212, 6.358], [0.62, 0.262, 8.434], [4.562, 0.339, 12.772], [3.784, 10.035, 7.756], [9.432, 7.019, 6.136], [6.34, 7.835, 6.603], [3.704, 9.656, 15.106], [9.728, 4.758, 9.448], [6.187, 7.365, 9.667], [8.547, 4.557, 11.639], [8.34, 2.939, 5.028], [7.462, 1.465, 7.37], [6.037, 0.352, 14.904], [3.928, 0.561, 10.136], [4.934, 3.591, 11.6], [8.137, 6.103, 11.507], [1.753, 6.54, 13.968], [3.541, 6.37, 6.781], [8.438, 3.956, 7.113], [7.806, 0.047, 9.758], [2.795, 9.296, 5.459], [9.2, 3.625, 10.453], [5.598, 9.187, 6.039], [2.055, 0.503, 11.9], [0.24, 7.899, 5.592], [0.908, 9.987, 11.406], [8.117, 3.326, 21.794], [1.574, 5.047, 14.604], [10.305, 2.888, 18.758], [3.869, 9.829, 17.792], [8.116, 10.327, 21.794], [4.278, 1.572, 22.291], [6.27, 3.15, 15.406], [1.613, 6.821, 23.386], [8.161, 1.574, 23.751], [10.645, 6.823, 21.992], [10.644, 3.323, 21.994], [7.428, 3.454, 19.746], [2.908, 5.072, 23.762], [1.613, 3.321, 23.387], [4.733, 7.086, 18.316], [6.732, 1.501, 20.082], [4.006, 1.466, 20.109], [8.16, 5.073, 23.749], [6.868, 3.32, 23.381], [4.014, 8.668, 20.229], [9.53, 5.072, 22.278], [3.429, 3.326, 19.604], [5.189, 4.287, 16.673], [8.088, 10.542, 19.64], [0.467, 1.571, 23.807], [8.672, 5.272, 15.212], [0.841, 2.343, 13.748], [5.721, 1.57, 23.812], [1.139, 1.356, 18.022], [7.832, 0.473, 12.984], [1.614, 10.32, 23.387], [0.466, 5.073, 23.808], [2.867, 6.825, 21.805], [7.199, 6.636, 12.685], [7.804, 6.561, 16.347], [9.388, 4.327, 19.885], [9.75, 0.94, 14.012], [10.643, 10.321, 21.995], [8.529, 1.334, 15.714], [9.013, 9.875, 17.9], [5.391, 10.321, 21.999], [6.867, 6.82, 23.38], [2.908, 1.575, 23.763], [5.72, 8.57, 23.812], [5.024, 10.333, 19.406], [9.53, 1.572, 22.279], [6.679, 5.268, 20.032], [2.865, 3.326, 21.804], [8.118, 6.825, 21.794], [7.337, 7.113, 19.927], [8.367, 2.717, 18.052], [2.908, 8.574, 23.76], [4.28, 8.571, 22.289], [9.232, 8.554, 20.138], [10.152, 8.132, 18.297], [5.72, 5.071, 23.812], [8.159, 8.573, 23.748], [6.626, 8.312, 16.328], [3.145, 6.98, 19.695], [8.437, 3.494, 16.062], [0.466, 8.57, 23.809], [5.391, 3.321, 21.999], [3.86, 5.156, 20.212], [6.867, 10.32, 23.381], [9.531, 8.571, 22.278], [9.626, 7.64, 16.34], [9.526, 1.486, 20.109], [1.378, 7.258, 18.94], [5.392, 6.82, 21.997], [4.278, 5.071, 22.29], [2.865, 10.327, 21.804], [5.046, 3.43, 18.439], [10.4, 3.604, 16.751], [0.864, 7.762, 14.481], [2.261, 0.468, 16.622], [10.477, 2.878, 11.102], [1.768, 3.846, 18.644], [7.86, 9.462, 11.607], [3.204, 2.74, 16.214], [7.598, 10.162, 16.406], [5.303, 6.54, 13.489], [9.119, 9.482, 14.842], [0.977, 9.028, 16.89], [6.822, 2.062, 13.802], [3.32, 6.931, 13.977], [3.445, 5.436, 16.715], [4.396, 7.894, 16.514], [5.727, 6.089, 15.375], [1.908, 4.146, 16.464], [6.593, 8.986, 19.905], [7.081, 4.835, 17.225], [6.519, 0.158, 17.99], [8.632, 2.829, 13.92], [1.483, 3.659, 12.381], [0.789, 10.413, 14.94], [8.447, 6.873, 18.314]]}, "run_times": ["melt and quench of 2 cells with the learned potential PET-MAD, 64 runs (168 atoms): 3,961 to 6,236 s each on 4 vCPUs (AMD EPYC, Intel Xeon).", "r²SCAN relaxation, 126 runs (168 atoms): 419 to 7,261 s each on 16 vCPUs (AMD EPYC, Intel Xeon).", "HSE06 single point, 4 runs (168 atoms): 572 to 2,660 s each on 16 vCPUs (AMD EPYC, Intel Xeon).", "r²SCAN relaxation, with no result as it passed its time limit: 21,604 s on 16 vCPUs (AMD EPYC)."]}